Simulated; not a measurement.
{"formula": "Co2S3", "space_group": "P-31c", "property": "relaxed structure and formation energy", "method": {"name": "r²SCAN", "program": "dft", "known_error": "On magnetic metals in our tests, it missed measured formation enthalpies by 0.08 eV per atom and volumes by 2% on average. Its competing phases and elements may have used any of our builds. Put on one zero, their energies agreed within 0.13 meV per atom in nine of ten, but about one magnetic run in fifty ended in another state."}, "notes": ["The hull is built from a list of measured and predicted phases of these elements, in the same method. Most of those were relaxed by a learned potential and then loosely by DFT, which in a few left the potential's cell as it was.", "In our tests the cohesive energies of 22 transition metals missed by 0.4 eV per atom on average, and a compound carries its elements' errors in proportion.", "The states at the Fermi level are averaged over about 0.1 eV.", "A label such as Co1 counts that element's sites, in the structure's order.", "Without a U, r²SCAN can turn an insulating sulfide or selenide with moments into a metal, as r²SCAN did GaV₄S₈ in our tests, though most such metals had no gap in HSE06 either.", "r²SCAN can give a metal moments that are too large, or that the real one lacks, and can choose the wrong order."], "caution": "Some of these results are doubtful; see the notes after them.", "values": {"formation_energy_eV_per_atom": -0.461, "energy_above_hull_meV_per_atom": 56, "cohesive_energy_eV_per_atom": 4.12, "band_gap_eV": 0.0, "states_at_fermi_level_per_eV_per_atom": 0.31, "unenhanced_sommerfeld_coefficient_mJ_per_K2_per_mol_of_atoms": 0.72, "density_g_per_cm3": 4.79, "volume_Å3_per_atom": 14.85, "magnetic_order": "antiferromagnetic", "kind_of_order_is_decided_in_this_method": false, "net_moment_μB_per_formula_unit": 0.0, "dimensions_of_bonding": 3, "is_polar": false, "nearest_neighbours_Å": {"Co–S": 2.24}, "neighbours": {"Co1": "6 S at 2.25 Å [CoS₆ octahedron, angles 84 to 96°]", "Co2": "6 S at 2.36 Å and 2 Co at 2.63 Å [CoS₆ octahedron]", "Co3": "6 S (3 at 2.24 and 3 at 2.27 Å) and 1 Co at 2.63 Å [CoS₆ octahedron, angles 84 to 100°]", "S": "4 Co at 2.24 to 2.36 Å"}, "lowest_mixture_of_other_formulas": [{"formula": "Co3S4", "space_group": "Fd-3m", "share_of_atoms": 0.7, "formation_energy_eV_per_atom": -0.541, "structure_is_from": "the Materials Project"}, {"formula": "CoS2", "space_group": "Pa-3", "share_of_atoms": 0.3, "formation_energy_eV_per_atom": -0.46, "structure_is_from": "the Materials Project"}], "energy_above_that_mixture_meV_per_atom": 56}, "measured": ["Measured on Co2S3 (phase not stated): density 4.8 g/cm³.", "Measured on Co2S3 (cubic): density 4.8 g/cm³ (298 K).", "Measured on Co2S3 (phase not stated): formation enthalpy -51 kcal/mol (298 K)."], "structure": {"cell": {"a": 5.816, "c": 10.138}, "sites": [["Co", "2b", 0, 0, 0], ["Co", "2c", "1/3", "2/3", 0.25], ["Co", "4f", "1/3", "2/3", 0.5093], ["S", "12i", 0.0078, 0.3374, 0.1131]], "relaxed_in": "r²SCAN", "before_relaxation": {"source": "a guess, made by putting other elements into a known structure and scaling its cell", "space_group": "P-31c", "cell": {"a": 5.709, "c": 10.672}, "sites": [["Co", "2b", 0, 0, 0], ["Co", "2c", "1/3", "2/3", 0.25], ["Co", "4f", "1/3", "2/3", 0.5175], ["S", "12i", 0.0217, 0.3462, 0.1165]]}}, "notes_on_the_results": {"notes": ["DFT reaches this structure both by itself and after a learned potential has taken the relaxation's first steps. No distortion of lower symmetry was looked for, except any that an order of spins or orbitals brings, so the crystal may be unstable against one.", "Through its 6 S, Co1 shares edges with 6 Co, and corners with 6 Co (Co–S–Co 132°). Through its 6 S, Co2 shares faces with 2 Co, and corners with 12 Co (Co–S–Co 129 to 132°). Through its 6 S, Co3 shares a face with 1 Co, edges with 6 Co, and corners with 3 Co (Co–S–Co 129°).", "The formation energy is relative to ferromagnetic fcc Co (lower in r²SCAN than its usual form) and orthorhombic S₈.", "Another structure of this formula, one from the Materials Project in space group R-3c, lies 32 meV per atom below the crystal. That structure has a formation energy of −0.493 eV per atom and 13.9 Å³ per atom, and is listed with 10 atoms in its primitive cell. On its own mesh of k-points, that structure's gap is 0.1 eV in r²SCAN (a full calculation, which looks between those k-points, may find it up to 1 eV narrower, or closed).", "The magnetic order is undecided, since the lowest states are too close to rank with confidence."]}, "run_times": {"relaxation_and_ground_state": ["The learned potential PET-OMat, first guess at the structure, which DFT may not use (20 atoms): 8 s on 4 vCPUs (AMD EPYC).", "r²SCAN single point, 5 runs (20 atoms): from 16 s (196 k-points, light settings) to 29 s (75 k-points, spin-polarised, light settings) on 4 vCPUs (Intel Xeon), summing to 1.7 min.", "r²SCAN single point, 26 runs (spin-polarised): from 8 s (20 atoms, 196 k-points, light settings) to 59 s (40 atoms, 96 k-points, light settings) on 16 vCPUs, summing to 11 min.", "r²SCAN relaxation, 4 runs (20 atoms): from 10 s (196 k-points, 6 steps) to 66 s (196 k-points, spin-polarised, 5 steps) on 16 vCPUs, summing to 1.8 min.", "r²SCAN single point with band energies (20 atoms, 405 k-points, bands at 123 k-points, spin-polarised): 1.7 min on 16 vCPUs (Intel Xeon).", "Together these used 3.9 vCPU-hours."]}}